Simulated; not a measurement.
{"formula": "MoN", "space_group": "P-6m2", "property": "dilute substitutional solute", "of": {"solute": "Si"}, "method": {"name": "r²SCAN supercell, relaxed in a fixed cell and corrected for its strain", "program": "dft", "known_error": "In pure non-magnetic metals, plain r²SCAN missed 22 measured heats of solution by 0.13 eV on average and up to 0.5, 32 changes of volume by 0.6 Å³ and up to 3.8, with transition metals' the worst, and 18 bindings with a vacancy by 0.07 eV and up to 0.2, and all three heats at saturation were 0.3 to 0.7 eV too high; no compound was checked."}, "notes": ["One atom of Si took the place of one of N or Mo in a supercell of 64 atoms that repeats every 9.5 Å, and the atoms were relaxed in the fixed cell. Each of two unlike sites was calculated."], "caution": "Some of these results are doubtful; see the notes after them.", "structure": {"cell": {"a": 2.862, "c": 2.84}, "sites": [["Mo", "1a", 0, 0, 0], ["N", "1d", "1/3", "2/3", 0.5]], "relaxed_in": "r²SCAN", "starting_structure": "a calculated one from the Open Quantum Materials Database"}, "values": {"replaces": "N", "heat_of_solution_from_its_element_eV": 1.14, "chemical_potential_of_the_replaced_atom_for_that_heat_from_its_element_eV": -1.09, "heat_of_solution_at_saturation_eV": 2.81, "change_of_volume_Å3_per_solute_atom": 10.5}, "ground_state": {"method": "r²SCAN", "program": "dft", "energy_above_hull_meV_per_atom": 140, "magnetic_order": "none"}, "notes_on_the_results": {"notes": ["Its heat of solution on N is 1.14 eV, counted from Si (space group Fd-3m). By these energies the host lies above a mixture of other phases, and so can't grow in equilibrium. The conditions that those would set stand in for its growth, with a chemical potential, counted from the element at 0 K, of −1.09 eV for N. The heat would be 1.81 eV on Mo. At saturation the heat on N is 2.81 eV, with chemical potentials, counted from the elements at 0 K, of −1.67 eV for Si and −1.09 eV for N, in equilibrium with elemental Mo, solid Mo₅N₆ (structure by analogy) and solid MoSi₂N₄ from our own calculations. That heat depends on how stable solid Mo₅N₆ and solid MoSi₂N₄ really are, for which only a predicted structure was used. The higher the heat at saturation, the less dissolves. The host lies 140 meV per atom above its competing phases of other formulas, and is taken as level with them for the chemical potentials, which is a convention: setting them by the host and some of those phases could move a heat by many times that much.", "With the Si on N, relaxing moves the nearest atoms: 6 Mo by 0.16 Å outwards. The Si stays on the site, and as nearest neighbours has 6 Mo at 2.34 Å. By the cell's stress and the host's bulk modulus, each atom of Si would swell the crystal by 10.5 Å³, or 104% of a mean atom's volume. For the fixed cell's strain, 0.13 eV has been taken off its energy there. For a large misfit, larger cells changed the heats by up to 0.2 eV in our three tests, and may change them by more. This state has no moments, and no run started with one on the solute.", "On Mo the Si would change the volume by −2.9 Å³, and has 6 N at 2.02 to 2.05 Å.", "No site between the atoms was calculated. Each cell was relaxed again after the Si had been pushed 0.3 Å off its place, so that no symmetry could hold it. That gained no more than 0.02 eV. A lower form may still have been missed. Zero-point motion and the entropy of vibrations are left out.", "The remaining notes are on the crystal's structure and ground state.", "Another structure of this formula, a measured one (COD 1532798) in space group P6_3mc, lies 107 meV per atom below the crystal."]}, "run_times": {"this_property": ["Choice of a supercell: 4 s on 16 vCPUs (AMD EPYC).", "r²SCAN single point (2 atoms, 6,912 k-points): 7 s on 4 vCPUs (Intel Xeon 6975P-C).", "r²SCAN single point, 2 runs (2 atoms, 6,912 k-points): 12 to 14 s each on 4 vCPUs (AMD EPYC).", "r²SCAN single point, 4 runs (64 atoms): from 36 s (3×3×3 k-mesh, spin-polarised) to 1.7 min (6×6×6 k-mesh) on 16 vCPUs (AMD EPYC), summing to 4.5 min.", "r²SCAN relaxation in a fixed cell, 6 runs (64 atoms, 3×3×3 k-mesh): from 33 s (4 steps) to 72 s (6 steps) on 16 vCPUs (AMD EPYC), summing to 4.9 min.", "Together these used 2.6 vCPU-hours.", "Its runs, timed or not, include those on the perfect crystal, but not any shared ones behind its elements' energies and its competing phases."]}}